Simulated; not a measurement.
{"formula": "Co3(PO4)2·H2O", "space_group": "P2_1/c", "property": "a calculation that gave no result", "of": {"calculation": "magnetocrystalline anisotropy", "settings": {"functional": "r2SCAN", "self-consistent": false}}, "method": {"name": "magnetocrystalline anisotropy, for the crystal as relaxed in r²SCAN+U (U = 2.3 eV on Co)", "program": "dft"}, "notes": ["The remaining notes are on the crystal's structure and ground state.", "In our tests on oxides, the gap in r²SCAN with a U missed measured ones by 0.5 eV on average, and was about as often too wide as too narrow.", "r²SCAN+U can choose the wrong magnetic order, or give one to a crystal that really has none."], "structure": {"cell": {"a": 8.736, "b": 4.881, "c": 16.818, "beta": 95.88}, "sites": [["Co", "4e", 0.068, 0.2108, 0.3468], ["Co", "4e", 0.168, 0.295, 0.0582], ["Co", "4e", 0.4347, 0.5075, 0.3234], ["H", "4e", 0.4122, 0.702, 0.0669], ["H", "4e", 0.429, 0.0526, 0.4078], ["P", "4e", 0.1844, 0.7088, 0.4458], ["P", "4e", 0.2643, 0.0172, 0.2211], ["O", "4e", 0.0383, 0.6479, 0.9024], ["O", "4e", 0.1138, 0.64, 0.711], ["O", "4e", 0.1406, 0.0992, 0.9525], ["O", "4e", 0.2164, 0.675, 0.0305], ["O", "4e", 0.2468, 0.2422, 0.2855], ["O", "4e", 0.3099, 0.1599, 0.1446], ["O", "4e", 0.3181, 0.7489, 0.397], ["O", "4e", 0.4046, 0.6684, 0.7453], ["O", "4e", 0.4788, 0.2317, 0.4159]], "relaxed_in": "r²SCAN+U (U = 2.3 eV on Co)", "starting_structure": "a measured one from the Crystallography Open Database"}, "ground_state": {"method": "r²SCAN+U", "program": "dft", "energy_above_hull_meV_per_atom": 12, "magnetic_order": "antiferromagnetic"}, "notes_on_the_results": {"notes": ["The anisotropy is not settled, since the spins' response to spin–orbit coupling comes out unstable. An unstable response may be the method's fault, or the calculated collinear order may be no minimum."]}, "run_times": {"this_calculation": ["r²SCAN single point with force-theorem magnetic anisotropy, stopped by an error, 3 runs (64 atoms, 18 k-points, spin-polarised): 6.6 to 20 min each on 16 vCPUs (Intel Xeon), summing to 34 min."]}}